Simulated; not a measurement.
{"step": "Ni(C2H5)Cl* + H* → NiCl* + C2H6*", "face": "NiAl(110)", "about": "Part of a network of reactions for the thermal atomic layer deposition of NiAl on itself. The slab was cut from the crystal at rev-vdW-DF2's lattice (a = 2.881 Å), and is 6.2 Å thick, with its lowest 50% of atoms held and Al and Ni outermost. In rev-vdW-DF2 it had the lowest surface energy of 8 endings of 5 low-index faces that aren't polar, each in its smallest cell, at chemical potentials midway between those of the film's equilibria with its two neighbouring solids. In rev-vdW-DF2's tests of this slab with Cl, CO and an adatom, a finer k-mesh than the energies' moved an energy of adsorption by up to 0.02 eV (1.2%), a wider cell (where the site was the same) by 0.01 eV (1.1%), and more held layers by 0.04 eV (2.9%), where the percentages are of those energies' mean size.", "method": "Plane-wave PAW DFT in our DFT code. rev-vdW-DF2 made the structures and vibrations, from starts that learned potentials proposed, and r²SCAN+rVV10, optB88-vdW and RPBE are single points on those structures. optB88-vdW is close kin to rev-vdW-DF2, so their agreement shows little, and RPBE has no dispersion, so it binds large fragments too weakly. A star marks what is adsorbed. Each fragment is alone in its cell on a clean face, where a film that grows is crowded and rough. Energies are electronic, with no zero-point energy unless they say so. The slab is Al32Ni32, with its lowest 32 atoms held, in a cell of 0.94 nm² by 27.5 Å, with a dipole correction. Its k-mesh is 2×2 shifted for structures and 3×3 for energies, which are extrapolated from a Gaussian smearing of 0.2 eV. Each energy had a search for lower electronic states. rev-vdW-DF2's also tested for a magnet, and the other methods have spin only where it found one. Wavenumbers are with the slab held still, so by the reduced mass the stretch of a bond to one of its atoms is too low, by up to about half where that atom is much the lighter. Reactants and products are each at their lowest found, and apart, from runs that aren't among those timed here. Atoms count as bonded within 1.22 times the sum of their covalent radii plus 0.1 Å, and hollows of different stacking aren't told apart.", "search": "The learned potential PET-MAD began 18 scans and 40 guesses with the bonds half made, and refined the lowest, which it also tried at 24 other places. Another learned potential climbed from 32 copies of the lowest tops. DFT tried 3 of the lowest paths, and a lower one may exist. Moves between sites and conformers are taken to be faster than the step. One calculator jumped between all these structures, which is the likely cause of any warning on its trajectory's energy.", "known_errors": ["Against 15 barriers of small molecules on Ru, Rh, Ir and NiAl, derived from measurements (three are those of functionals that match molecular beams, one of them RPBE), the mean absolute error was 0.41 eV (46% of the mean size) in rev-vdW-DF2, 0.50 (55%) in r²SCAN+rVV10, 0.35 (39%) in optB88-vdW and 0.16 (18%) in RPBE. On average rev-vdW-DF2 put the 7 from the gas 0.56 eV (77%) too low, the 5 splittings on the surface 0.29 eV (31%) too low and the 3 recombinations 0.28 eV (22%) too high. In rev-vdW-DF2, 29 differences between them of over 0.2 eV (0.87 on average) were 58% off, and 86% had the right sign. So rev-vdW-DF2 missed our pass mark (0.2 eV and 25%, with differences under 50% off and 85% right in sign). RPBE met it. Trends between faces are barely tested. No measured case had a halogen, a precursor or a large ligand, or was on Mo or a silicide.", "In all 26 whole reactions that were checked against tabulated enthalpies (of metal halides, carbonyls and RuO₄), all four methods put the way from the gaseous precursor to the film too far uphill, by a mean 1.6 to 1.9 eV a molecule (47% to 57% of the mean size). Their spread doesn't show this error, and how it's shared among the steps is unknown.", "A random 162 steps were searched again on PET-MAD alone, about three times as hard and from another seed. In rev-vdW-DF2 its top was over 0.1 eV lower (about 14% of a typical barrier) in 24, and that much higher in 11. Only 10 of the lower ones were converged saddles that lead to the products, and those were at most 0.5 eV lower.", "As a test of the program alone, VASP made r²SCAN+rVV10 single points on the same structures for 1099 steps of smaller fragments without spin. Its barriers differed from our DFT code's by a mean 0.004 eV (0.6% of their mean size), and by at most 0.03."], "outcome": "The top is a saddle that was converged on DFT's forces, with a negative curvature along its mode. DFT relaxations from its two sides gave the structures before and after it. Those could stop at 0.05 eV/Å, so either may be a shelf and no true minimum. It's the highest point of a path of several stages, not all of which DFT followed.", "top_above_the_reactants_eV": {"rev-vdW-DF2": 0.33, "r²SCAN+rVV10": 0.4, "optB88-vdW": 0.35, "RPBE": 0.29, "range": "0.11 eV, 32% of their mean size (0.07 eV without RPBE)"}, "reaction_energy_eV": {"rev-vdW-DF2": -0.19, "r²SCAN+rVV10": 0.04, "optB88-vdW": -0.29, "RPBE": -0.57, "range": "0.61 eV, 224% of their mean size (0.33 eV without RPBE)", "signs": "differ"}, "rates": {"about": "By transition-state theory, at kT/h over the highest in free energy of the top and the two sides, with no tunnelling, diffusion or count of equivalent paths. Where two fragments meet, a constant is per site, and is to be multiplied by both coverages. The adsorbate's atoms vibrate harmonically on a rigid slab, with imaginary modes and those under 50 cm⁻¹ raised to that, which understates the entropy of what is loosely bound.", "°C": [200, 300, 400], "forward": {"rev-vdW-DF2_zero_point_change_to_the_top_eV": 0.03, "rev-vdW-DF2_prefactor_over_the_top_at_300_°C_per_s": "1.0e+13", "log10_rate_constant_per_s": {"rev-vdW-DF2": [9.2, 9.9, 10.4], "r²SCAN+rVV10": [8.4, 9.3, 9.8], "optB88-vdW": [9.0, 9.7, 10.2], "RPBE": [9.6, 10.3, 10.7], "range": [1.2, 1.0, 0.9], "range_without_RPBE": [0.8, 0.6, 0.6]}}, "backward": {"rev-vdW-DF2_zero_point_change_to_the_top_eV": -0.13, "rev-vdW-DF2_prefactor_over_the_top_at_300_°C_per_s": "1.4e+11", "log10_rate_constant_per_s": {"rev-vdW-DF2": [7.0, 7.7, 8.2], "r²SCAN+rVV10": [8.7, 9.1, 9.4], "optB88-vdW": [5.7, 6.6, 7.3], "RPBE": [3.4, 4.7, 5.7], "range": [5.3, 4.4, 3.7], "range_without_RPBE": [3.0, 2.5, 2.1]}}}, "in_rev-vdW-DF2": {"apart": {"Ni(C2H5)Cl*": "Ni to 2 Al and 2 Ni; C to 1 Al; Cl to 1 Al", "H*": "H to 1 Al and 2 Ni", "NiCl*": "Ni to 2 Al and 2 Ni; Cl to 1 Al", "C2H6*": "no bond to the slab"}, "along_the_path": {"before": {"eV_against_the_top_on_the_structures_mesh": -0.07, "parting_Ni1–C2_Å": 1.98, "forming_C2–H10_Å": 2.11, "bonded": "Ni to 2 Al and 2 Ni; Cl to 1 Ni; H to 1 Ni"}, "top": {"eV_against_the_top_on_the_structures_mesh": 0.0, "parting_Ni1–C2_Å": 2.02, "forming_C2–H10_Å": 1.61, "bonded": "Ni to 2 Al and 2 Ni; Cl to 1 Ni; H to 1 Ni"}, "after": {"eV_against_the_top_on_the_structures_mesh": -0.53, "parting_Ni1–C2_Å": 2.54, "forming_C2–H10_Å": 1.14, "bonded": "Ni to 2 Al and 2 Ni; Cl to 1 Al"}}, "at_the_top": {"bonds_to_the_slab_Å": {"Ni1–Ni(s)": [2.38, 2.43], "Ni1–Al(s)": [2.53, 2.54], "Cl9–Ni(s)": [2.36], "H10–Ni(s)": [1.76]}, "own_bonds_Å": {"Ni1–C2": 2.02, "C2–C5": 1.52, "Ni1–Cl9": 2.21, "Ni1–H10": 1.52}, "bader_charge_e": -0.77, "bader_charges_e": {"Ni1": -0.12, "C2": -0.15, "C5": 0.03, "Cl9": -0.53}, "work_function_eV": {"clean": 4.89, "with_it": 4.58}, "d_band_centre_of_the_bonded_atoms_when_clean_eV": -1.53, "largest_move_of_a_slab_atom_Å": 0.33, "wavenumbers_cm-1": "510i 29 50 56 101 116 151 166 182 217 264 297 441 546 724 875 959 1015 1145 1217 1356 1408 1430 1438 1757 2917 2940 2968 2983 3013", "structure_Å": "Ni1 0.00 0.00 1.61; C2 0.66 1.02 3.22; H3 1.55 1.66 3.22; H4 0.91 0.10 3.75; C5 -0.55 1.76 3.77; H6 -1.44 1.11 3.85; H7 -0.82 2.62 3.15; H8 -0.33 2.15 4.78; Cl9 -1.27 -1.65 2.31; H10 0.88 1.23 1.63; Al(s) 1.59 -1.19 0.02; Al(s) -1.63 1.09 0.00; Ni(s) -1.03 -1.48 -0.03; Ni(s) 0.96 1.32 -0.13"}}, "run_times": ["a search for a fragment's poses with the learned potential PET-MAD (73 atoms): 815 s on 16 vCPUs (Intel Xeon).", "a search for a step's saddles with the learned potential PET-MAD (74 atoms): 1,167 s on 16 vCPUs (AMD EPYC).", "rev-vdW-DF2 search for a saddle and its ends in our DFT code, with the learned potential PET-MAD choosing the steps, 2 runs (74 atoms): 495 to 686 s each on 16 vCPUs (AMD EPYC, Intel Xeon).", "rev-vdW-DF2 relaxation of a slab in our DFT code (64 atoms): 23 s on 16 vCPUs (AMD EPYC).", "rev-vdW-DF2 single point on a slab in our DFT code, with a search for lower electronic states, 3 runs (64 to 74 atoms): 13 to 369 s each on 16 vCPUs (AMD EPYC, Intel Xeon).", "r²SCAN+rVV10 single point on a slab in our DFT code, with a search for lower electronic states, 2 runs (64 to 74 atoms): 83 to 152 s each on 16 vCPUs (AMD EPYC, Intel Xeon).", "optB88-vdW single point on a slab in our DFT code, with a search for lower electronic states, 2 runs (64 to 74 atoms): 24 to 37 s each on 16 vCPUs (AMD EPYC).", "RPBE single point on a slab in our DFT code, with a search for lower electronic states, 2 runs (64 to 74 atoms): 21 to 28 s each on 16 vCPUs (AMD EPYC).", "searches for saddles and their ends with a learned potential, and not DFT (74 atoms): 22 s on one shared H100.", "rev-vdW-DF2 force constants of an adsorbate by finite differences in our DFT code, 2 runs (74 atoms): 324 to 371 s each on 16 vCPUs (AMD EPYC)."]}